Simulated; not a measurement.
{"formula": "W4Mo5", "space_group": "I4/mmm", "property": "orbital make-up of the electronic states", "method": {"name": "r²SCAN, with Löwdin's projections of the states", "program": "our DFT code", "known_error": "In our tests on 61 crystals, our DFT code and VASP agreed within 0.05 eV on a centre and 1 point on a share nine times in ten, but another choice of orbitals often changes a share by 10 to 60% of itself, and typically moves a centre by 0.1 eV, or by 0.3 for an early metal's d and 0.7 for a metal's p."}, "notes": ["Our DFT code projects the states on free atoms' orbitals, made orthogonal by Löwdin's method, and our own script averages over energy, so counts and shares are approximate.", "A shell's centre is the mean energy of the middle 80% of its filled states, over all its element's atoms, and its marks are the means around their 10% and 90% points. Its count includes its share of the bonds, so a formally empty shell has one too.", "Energies are from the Fermi level, and states are counted down to −17 eV. A shell may have gaps between its marks, so its centre is a mean and needn't be a level. Weight in a distant band can pull a mark far out, and the centre too.", "Densities of states are of both spins, and are converged to about 5%, except beside narrow peaks and in dips. Those at the Fermi level are averaged over about 0.1 eV, so beside a steep edge they take in its tail.", "The rest of the states lies in shells that aren't named, such as most elements' outer s, or in no orbital, as between the atoms. Most metals' empty p shells aren't projected on, so their neighbours' counts and shares take in part of that weight.", "These states are calculated without spin–orbit coupling, which would split W 5d."], "structure": {"cell": {"a": 9.477, "c": 3.158}, "sites": [["W", "8i", 0.333, 0, 0], ["Mo", "2a", 0, 0, 0], ["Mo", "8h", 0.3335, 0.3335, 0]], "relaxed_in": "r²SCAN", "starting_structure": "a calculated one from the Alexandria database"}, "values": {"filled_shells": {"W 5d": {"electrons_per_atom": 4.9, "centre_eV": -3.18, "lower_mark_eV": -5.2, "upper_mark_eV": -1.3}, "Mo 4d": {"electrons_per_atom": 5.2, "centre_eV": -3.05, "lower_mark_eV": -5.0, "upper_mark_eV": -1.2}}, "states_at_the_fermi_level_per_eV_per_atom": 0.45, "mean_states_per_eV_per_atom_in_ranges_from_the_fermi_level": {"−1.5 to 0 eV": 0.5, "−0.3 to 0 eV": 0.44, "0 to 0.3 eV": 0.56, "0 to 1.5 eV": 0.83}, "shares_at_the_fermi_level_percent": {"Mo 4d": 52, "W 5d": 34, "the rest": 13}, "states_at_the_fermi_level_per_eV_per_atom_of_its_element": {"W 5d": 0.34, "Mo 4d": 0.42}}, "ground_state": {"method": "r²SCAN", "program": "our DFT code", "energy_above_hull_meV_per_atom": 12, "magnetic_order": "none"}, "notes_on_the_results": {"notes": ["Within 1.5 eV of the Fermi level the density of states, per eV and atom and averaged over about 0.1 eV, is highest (1.11) at the upper end of that range. Within 1.5 eV of the Fermi level it is lowest (0.42) at −0.50 eV."]}, "run_times": {"this_property": ["Our DFT code, r²SCAN single point with density of states (9 atoms, 12×12×12 k-mesh, 22×22×22 k-mesh for the density of states): 35 s on 16 vCPUs (AMD EPYC)."]}}